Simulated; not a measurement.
{"formula": "CaIn4SnS8", "space_group": "R3m", "property": "Bader charges", "method": {"name": "r²SCAN+rVV10, with Bader's analysis of the density", "program": "our DFT code", "known_error": "In our tests on over 100 crystals, our DFT code's and VASP's mean charges of an element differed by 0.01 e in the median, and by about 0.3 e at most, in perchlorates, where our DFT code's match a calculation with all the electrons."}, "notes": ["Sites are numbered by element in the order of the structure's list, and are given only where an element's atoms differ by 0.05 e or more.", "A Bader charge is not an oxidation state: in a salt it's usually smaller, and in an alloy it also counts how the atoms share the space.", "Our own script averages the atoms' charges, and gives any maximum of the density on a bond between two like atoms of a non-metal or metalloid to those atoms.", "Electrons between the atoms, as in an electride, count as an atom's unless the density has a maximum there.", "The values leave out spin–orbit coupling."], "values": {"mean_charges_e": {"Ca": 1.52, "In": 1.41, "Sn": 1.17, "S": -1.04}, "charges_of_unlike_sites_e": {"In1": 1.29, "In2": 1.46, "S1": -0.99, "S2": -1.11, "S3": -1.1, "S4": -0.98}, "mean_basin_volumes_Å3": {"Ca": 15.3, "In": 17.1, "Sn": 20.4, "S": 30.2}}, "structure": {"cell": {"a": 7.86, "c": 19.383}, "sites": [["Ca", "3a", 0, 0, 0], ["In", "3a", 0, 0, 0.2425], ["In", "9b", 0.1698, 0.8302, 0.4569], ["Sn", "3a", 0, 0, 0.6286], ["S", "3a", 0, 0, 0.3799], ["S", "3a", 0, 0, 0.8626], ["S", "9b", 0.1537, 0.8463, 0.717], ["S", "9b", 0.1734, 0.8266, 0.1984]], "relaxed_in": "r²SCAN+rVV10", "starting_structure": "a calculated one from the Alexandria database"}, "ground_state": {"method": "r²SCAN+rVV10", "program": "our DFT code", "energy_above_hull_meV_per_atom": 105, "magnetic_order": "none"}, "notes_on_the_results": {"notes": ["The remaining notes are on the crystal's structure and ground state.", "The ground state's Fermi level lies about 1.6 eV above a gap of about 0.4 eV, with 2 electrons between them for every 14 atoms."]}, "run_times": {"this_property": ["Our DFT code, r²SCAN+rVV10 single point with Bader charges (14 atoms, 320 k-points): 29 s on 16 vCPUs (AMD EPYC)."]}}